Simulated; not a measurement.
{"formula": "Rb2NaVSe4", "space_group": "Fddd", "property": "effective masses", "method": {"name": "r²SCAN+rVV10 without spin–orbit coupling or phonons, as the bare bands' conductivity masses, averaged over each edge's carriers at 300 K", "program": "The DFT code and BoltzTraP2 26.3.1", "known_error": "In our tests against HSE06 with spin–orbit coupling, r²SCAN's mean masses were 8% off for the electrons of 12 semiconductors and 13% off for the holes of nine, which were mostly too light."}, "notes": ["A carrier's mass is the harmonic mean over directions.", "The distance to the next band is the least at one k-point, among the states within 0.1 eV of the edge.", "The remaining notes are on the crystal's structure and ground state.", "The gap in r²SCAN+rVV10 is typically 20 to 30% too narrow, by our tests."], "structure": {"origin_choice": 2, "cell": {"a": 6.688, "b": 13.432, "c": 23.277}, "sites": [["Rb", "16g", 0.125, 0.125, 0.4433], ["Na", "8a", 0.125, 0.125, 0.125], ["V", "8b", 0.125, 0.125, 0.625], ["Se", "32h", 0.0666, 0.2747, 0.9322]], "relaxed_in": "r²SCAN+rVV10", "starting_structure": "a calculated one, made by putting other elements into a structure from the Materials Project or the Crystallography Open Database and relaxing it with the learned potential PET-OMat"}, "values": {"electron_mass_mₑ": 2.6, "electron_masses_by_direction_mₑ": {"along a": 1.4, "along c": 3.2, "along b": 8.2}, "electron_density_of_states_mass_mₑ": 2.8, "effective_density_of_conduction_states_at_300_K_per_cm3": 1.1e+20, "conduction_bottom_at": "Γ", "distance_to_the_next_conduction_band_eV": 0.02, "hole_mass_mₑ": 2.5, "hole_masses_by_direction_mₑ": {"along b": 1.6, "along a": 1.8, "along c": 32}, "hole_density_of_states_mass_mₑ": 3.8, "effective_density_of_valence_states_at_300_K_per_cm3": 1.9e+20, "valence_top_at": "Γ", "distance_to_the_next_valence_band_eV": 0.0}, "ground_state": {"method": "r²SCAN+rVV10", "program": "dft", "energy_above_hull_meV_per_atom": 31, "magnetic_order": "none"}, "run_times": {"this_property": ["r²SCAN+rVV10 single point with band energies, 5 runs (16 atoms, 20 k-points): from 14 s (bands at 27 k-points) to 47 s (bands at 141 k-points) on 16 vCPUs, summing to 2.7 min.", "BoltzTraP2, band interpolation and Boltzmann transport (16 atoms, 9 bands, 300 irreducible k-points): 4 s on 4 vCPUs (Intel Xeon).", "Together these used 43 vCPU-minutes."]}}